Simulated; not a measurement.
{"formula": "MoN", "space_group": "P6_3/mmc", "property": "dilute substitutional solute", "of": {"solute": "Pt"}, "method": {"name": "r²SCAN supercell, relaxed in a fixed cell and corrected for its strain", "program": "dft", "known_error": "In pure non-magnetic metals, plain r²SCAN missed 22 measured heats of solution by 0.13 eV on average and up to 0.5, 32 changes of volume by 0.6 Å³ and up to 3.8, with transition metals' the worst, and 18 bindings with a vacancy by 0.07 eV and up to 0.2, and all three heats at saturation were 0.3 to 0.7 eV too high; no compound was checked."}, "notes": ["One atom of Pt took the place of one of Mo or N in a supercell of 96 atoms that repeats every 9.9 Å, and the atoms were relaxed in the fixed cell. Each of three unlike sites was calculated.", "No site between the atoms was calculated. Each relaxation kept its starting symmetry, so a lower form with less would have been missed. Zero-point motion and the entropy of vibrations are left out.", "An element's sites are numbered in the order in which the structure lists them."], "caution": "The crystal's structure or ground state is in some doubt; see the notes after the results.", "values": {"replaces": "Mo", "site": ["Mo", "2a", 0, 0, 0], "heat_of_solution_from_its_element_eV": 3.32, "chemical_potential_of_the_replaced_atom_for_that_heat_from_its_element_eV": 0.0, "heat_of_solution_at_saturation_eV": 4.02, "change_of_volume_Å3_per_solute_atom": 3.6}, "structure": {"cell": {"a": 2.846, "c": 11.392}, "sites": [["Mo", "2a", 0, 0, 0], ["Mo", "2b", 0, 0, 0.25], ["N", "4f", "1/3", "2/3", 0.1302]], "relaxed_in": "r²SCAN", "starting_structure": "a calculated one from the Materials Project"}, "ground_state": {"method": "r²SCAN", "program": "dft", "energy_above_hull_meV_per_atom": 47, "magnetic_order": "none"}, "notes_on_the_results": {"notes": ["Its heat of solution on Mo1 is 3.32 eV, counted from fcc Pt (space group Fm-3m). That is for the growth of the host that favours the solute most, with a chemical potential, counted from the element at 0 K, of 0.00 eV for Mo, in equilibrium with solid Mo₅N₆ (structure by analogy). It would be 4.43 eV on Mo2 and 4.58 eV on N, in the growth that favours each. At saturation the heat on Mo1 is 4.02 eV, with chemical potentials, counted from the elements at 0 K, of −0.70 eV for Pt and 0.00 eV for Mo, in equilibrium with solid Mo₅N₆ (structure by analogy) and solid MoPt from the Materials Project. The higher that is, the less dissolves. The host lies 47 meV per atom above its competing phases, which set the chemical potentials. Its own atoms' are on average that much higher, and one element's may be several times that, which would shift the heats.", "Relaxing moves the nearest atoms: 6 N by 0.12 Å outwards on average. By the cell's stress and the host's bulk modulus, each atom of Pt would swell the crystal by 3.6 Å³, or 36% of a mean atom's volume. For the fixed cell's strain, 0.01 eV has been taken off its energy there. The Pt has next to no moment.", "The remaining notes are on the crystal's structure and ground state.", "Another structure of this formula, a measured one (COD 1532798) in space group P6_3mc, lies 14 meV per atom below the crystal."]}, "run_times": {"this_property": ["Choice of a supercell: 2 s on 16 vCPUs (Intel Xeon).", "r²SCAN single point, 3 runs (8 atoms, 2,160 k-points): 9 to 11 s each on 4 vCPUs (AMD EPYC), summing to 30 s.", "r²SCAN single point, 6 runs (96 atoms): from 54 s (3×3×3 k-mesh, spin-polarised) to 3.1 min (180 k-points) on 16 vCPUs (AMD EPYC), summing to 10 min.", "r²SCAN relaxation in a fixed cell, 6 runs (96 atoms, 3×3×3 k-mesh): from 35 s (4 steps) to 2.3 min (8 steps) on 16 vCPUs, summing to 7.8 min.", "Together these used 4.9 vCPU-hours.", "Its runs, timed or not, include those on the perfect crystal, but not any shared ones behind its elements' energies and its competing phases."]}}